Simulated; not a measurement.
{"formula": "CaYbInS4", "space_group": "Pnma", "property": "refractive index and optical absorption", "method": {"name": "r²SCAN+rVV10 by independent particles, moved to HSE06's gap, without excitons, local fields, phonons or spin–orbit coupling", "program": "dft", "known_error": "We have no test on compounds of ytterbium, and in our tests on 54 other crystals with direct gaps over 1.2 eV, it missed the refractive index measured below the gap by 3% on average."}, "notes": ["Spin–orbit coupling, which is left out, splits a partly filled f shell, and may change the gap and this spectrum markedly.", "The onsets share the error of HSE06's gap. We have no test on such magnets, and in our tests on 44 magnetic insulators of 3d metals HSE06 missed the measured gap by 0.7 eV on average.", "Coordinates of k are in the reciprocal axes of the conventional cell.", "The remaining notes are on the crystal's structure and ground state.", "r²SCAN binds trivalent Yb too weakly, by about 0.6 eV for each Yb atom beyond its usual error, and divalent YbCl₂ by 0.4, in our tests against measurement. It also puts Yb's filled 4f levels too high, which narrows the gap of a compound of divalent Yb or closes it.", "Beside the open 4f shell of trivalent Ce, Eu or Yb, the gap in r²SCAN+rVV10 usually opens at the 4f levels, and was 4 to 8 times too narrow in our tests on five oxides.", "r²SCAN+rVV10 can choose the wrong magnetic order, or give one to a crystal that really has none."], "caution": "Some of these results are doubtful; see the notes after them.", "values": {"refractive_index_at_long_wavelengths": 2.29, "electronic_permittivity": 5.25, "refractive_index_at_589_nm": 2.85, "refractive_index_at_589_nm_by_polarisation": {"along a": 2.83, "along b": 3.11, "along c": 2.61}, "birefringence_at_long_wavelengths": 0.071, "birefringence_at_589_nm": 0.501, "abbe_number": null, "onset_of_direct_absorption_at_1_per_μm_eV": 2.2, "onset_above_band_gap_eV": 0.0, "onset_of_direct_absorption_at_10_per_μm_eV": 2.24, "direct_absorption_at_589_nm_per_μm": 0, "efficiency_of_an_ideal_solar_cell_0.5_μm_thick_by_direct_absorption_percent": 18.4}, "structure": {"cell": {"a": 13.575, "b": 7.969, "c": 6.566}, "sites": [["Ca", "4c", 0.2307, 0.25, 0.4922], ["Yb", "4a", 0, 0, 0], ["In", "4c", 0.4076, 0.25, 0.9154], ["S", "4c", 0.0714, 0.25, 0.7621], ["S", "4c", 0.414, 0.25, 0.2834], ["S", "8d", 0.1641, 0.5083, 0.2344]], "relaxed_in": "r²SCAN+rVV10", "starting_structure": "a calculated one from the Materials Project"}, "ground_state": {"method": "r²SCAN+rVV10", "program": "dft", "energy_above_hull_meV_per_atom": 46, "magnetic_order": "antiferromagnetic"}, "notes_on_the_results": {"notes": ["The shift to HSE06's gap, of 1.87 eV, is probably set by d or f levels. It would then be false for the other transitions, and this spectrum far from the real one.", "Every transition is moved up by 1.87 eV, which makes the least direct gap 2.20 eV, as in HSE06. That is also its band gap.", "The transition across r²SCAN+rVV10's least direct gap, at a point near k = (0, 0.2, 0), is forbidden or nearly so: its Kane energy 2|p|²/m is under 0.01 eV. The first transition at that point whose mean Kane energy is 1 eV or more lies 2.81 eV higher. But absorption is strong just above that gap, so the transition across the least direct gap doesn't describe the edge.", "The polarisations' onsets lie close together: their spread, from where one reaches 1 per μm to where all do, is 0.01 eV.", "Up to 9 eV, the mean ε₂, smoothed by 0.1 eV, has peaks of 6.2 at 2.4 eV and 7.8 at 7.8 eV.", "The mean index doesn't rise from 656 nm to 486, where it is 2.59 and 1.94, so it has no Abbe number.", "Sunlight (AM1.5G) offers 10.6 mA/cm² above the band gap of 2.20 eV, of which a film 500 nm thick on a mirror, with no reflection at its front, absorbs 10.5. With only the radiative loss of a perfect absorber with that gap, a film's efficiency would be 18.4%. That is as uncertain as the absorption near the edge.", "The shift exceeds the gap that it corrects, so the strength of the absorption near the edge is uncertain. Where that absorption is strong, the index is uncertain too, even at long wavelengths. In a magnet one shift for all transitions is crude, and those within an ion's own shell, which colour many such crystals, are missing. r²SCAN+rVV10 misplaces the f levels of Yb, so the transitions from or to them are unreliable.", "The remaining notes are on the crystal's structure and ground state.", "The ground state's band edges weren't searched for again with spin–orbit coupling, so its gap with that may be too wide."]}, "run_times": {"this_property": ["HSE06 single point with band energies (28 atoms, 18 k-points, bands at 9 k-points, spin-polarised): 43 min on 32 vCPUs (AMD EPYC).", "r²SCAN+rVV10 single point with independent-particle optics, 2 runs (28 atoms, 60 k-points, spin-polarised): 8.2 min (1 k-point for the optics, 75 empty bands) and 37 min (169 empty bands, k·p interpolation between the k-points) on 32 vCPUs (AMD EPYC).", "Together these used 47 vCPU-hours."]}}